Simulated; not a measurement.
{"formula": "Sr3GeO5", "space_group": "P4/ncc", "property": "point defect", "of": {"defect": "Cl on O's site", "site": ["O", "4c", 0.25, 0.25, 0.2921]}, "method": {"name": "r²SCAN supercell at one k-point, searched from several starting structures in PBEsol, corrected for its size, and set against HSE06's band edges", "program": "VASP 6.6.1, with our DFT code for the band edges and the permittivity, and pydefect 0.10.1 for the correction"}, "notes": ["Charges from +1 to −1 were calculated, in a supercell of 72 atoms whose images lie 10.0 Å apart. There, at one mean-value k-point, away from Γ, VASP relaxed twelve defect structures with PBEsol, and then, with r²SCAN, the best at each charge that the defect held. A relaxation stops, often at its first step in the second functional, once it is predicted to gain under 4 meV more in the first or 8 meV in the second, and that gain is counted. One that runs out of steps may have up to 50 meV left. The size correction (after Kumagai and Oba) uses a static permittivity of 11.0 to 14.0 by axis. Of two sites it is on the one that is lowest at a charge of +1, by 2.70 eV in PBEsol. Its other charges were started only there, and on another site its levels may differ.", "The remaining notes are on the crystal's structure and ground state.", "The gap in r²SCAN is typically 20 to 30% too narrow, by our tests."], "caution": "Some of these results are doubtful; see the notes after them.", "values": {"host_band_gap_eV": 4.62, "stable_charges": [1], "further_charges_may_be_stable": true, "transition_levels": [], "formation_energy_with_fermi_level_at_valence_band_top_eV": {"+1": -2.5}, "formation_energy_with_fermi_level_in_mid_gap_eV": -0.18, "growth_for_these_energies": {"favours_the_defect": "most", "chemical_potentials_from_elements_at_0_K_eV": {"Cl": -3.23, "O": -3.66}, "in_equilibrium_with": ["the phases into which the crystal would decompose, in its place", "elemental Ge", "solid SrO from the Materials Project", "solid Sr₂GeO₄ from the Materials Project", "solid Sr₄OCl₆ from the Materials Project"]}}, "structure": {"origin_choice": 2, "cell": {"a": 7.074, "c": 11.116}, "sites": [["Sr", "4c", 0.25, 0.25, 0.0114], ["Sr", "8f", 0.0558, 0.9442, 0.25], ["Ge", "4b", 0.75, 0.25, 0], ["O", "4c", 0.25, 0.25, 0.2921], ["O", "16g", 0.0755, 0.663, 0.4023]], "relaxed_in": "r²SCAN", "starting_structure": "a calculated one from the Alexandria database"}, "ground_state": {"method": "r²SCAN", "program": "our DFT code", "energy_above_hull_meV_per_atom": 6, "magnetic_order": "none"}, "notes_on_the_results": {"notes": ["Aligned by the mean electrostatic potential, HSE06's valence-band top lies 0.75 eV below r²SCAN's, and its conduction-band bottom 0.21 eV above r²SCAN's, whose gap is 3.67 eV with the supercell's settings. Unless it is said below, a deep level stays put while those edges move, so its depth changes by that edge's shift.", "At a charge of +1, it has 6 Sr at 2.81 to 3.31 Å and 8 O at 3.23 to 3.38 Å, where O had 6 Sr at 2.44 to 3.12 Å and 8 O at 3.22 to 3.40 Å. At a charge of −1, it has 6 Sr at 2.85 to 3.29 Å and 7 O at 3.19 to 3.42 Å, where O had 6 Sr at 2.44 to 3.12 Å and 7 O at 3.22 to 3.40 Å, and 2 O atoms have moved 0.6 to 0.8 Å off their sites.", "These energies put the crystal 6 meV per atom above its competing phases of other formulas, which is within the functional's error, so it is taken as level with them, which narrows the chemical potentials' range or fixes them.", "The following capture's numbers are only for information, and aren't settled, since the energy of one of its two charges isn't. At a charge of −1 the defect can capture a hole from the valence-band top, which frees 3.77 eV. The atoms then move, by 3.9 amu^½ Å in mass-weighted distance, and give 1.43 eV to phonons, so the emission peaks at 2.34 eV. Of that relaxation, 0.34 eV is the correction for the cell's size, mostly for the ions' polarisation beyond it. The motion and its forces are only those within the cell. By the forces that set off that motion, the phonons' mean energy is 51 meV, and so the Huang–Rhys factor is 28. That makes the band 0.64 eV wide at half its height in the cold, and 0.73 eV at 300 K. The two states' parabolas cross 0.95 eV up, which is the classical barrier to capture without light. Any error in HSE06's gap passes into these energies. This capture is at the level (0/−1), 3.77 eV above the valence-band top and 0.86 eV below the conduction-band bottom. That isn't among the levels above, since the state at a charge of 0 misses being stable by 0.34 eV where it comes nearest. In that state, with one unpaired electron and 81% of the atoms' spin on one Ge and two O, it has 6 Sr at 2.83 to 3.31 Å and 7 O at 3.22 to 3.40 Å, where O had 6 Sr at 2.44 to 3.12 Å and 7 O at 3.22 to 3.40 Å.", "At a charge of −1 the extra electrons spread widely from each of the search's usual starting structures that settled in PBEsol, whose conduction band lies too low. So four distorted starting structures were relaxed again at a k-point where that band lies 0.88 eV higher. The lowest structure that kept those electrons localised was relaxed in r²SCAN at the usual k-point, and kept them there too.", "At a charge of −1, but for the move of the conduction-band bottom to HSE06's, electrons are bound hardly more deeply than in the perfect crystal, if at all, and may lie on the host. So that charge isn't counted. Whether a charge more negative than +1 is stable isn't known, since that turns on an energy that this method can't give.", "These numbers aren't settled, and are only for information. With the Fermi level at the valence-band top, the formation energy came out at 1.95 eV at a charge of 0 and 5.71 eV at −1. Counted from the valence-band top, the runs put the level (+1/−1) at 4.11 eV.", "Cl₂ and O₂ are taken as no richer than at 1000 K and 1 bar, and all else is at 0 K. With the Fermi level less than 2.50 eV above the valence-band top its energy is below zero, so it would form until it had pushed the Fermi level back.", "Only the nearest neighbours are listed, so longer bonds may be left out. HSE06 often makes so wide a gap too narrow, by a few tenths of an eV or, in the widest, by over 2 eV, so levels may lie further from one edge or both than is given, and one just inside the true gap may be missed. The edges' error also passes into the formation energies of charged states, and of those with a shallow or localised carrier."], "on_the_method": {"known_error": "Twenty donors' levels were 0.15 eV from measured ones on average, but the seven deeper than 0.1 eV were 0.4 off and the worst 1.4; formation energies were 0.5 eV off for Schottky and Frenkel pairs, nearly all in halides, and a like calculation of neutral oxygen vacancies was 0.8 eV off."}}, "run_times": {"this_property": ["Our DFT code, r²SCAN single point (36 atoms, 16 k-points): 12 s on 4 vCPUs (Intel Xeon).", "Our DFT code, HSE06 single point with band energies (36 atoms, 18 k-points, bands at 1 k-point): 2.5 min on 16 vCPUs (Intel Xeon).", "Our DFT code, r²SCAN single point with band energies (36 atoms, 32 k-points, bands at 4 k-points): 21 s on 4 vCPUs (Intel Xeon).", "Our DFT code, r²SCAN DFPT Γ-point phonons, permittivity and Born charges with their ground state (36 atoms, 16 k-points, further k-points of its own for the field's response): 1.8 min on 16 vCPUs (AMD EPYC).", "pydefect, finite-size charge corrections, 13 runs: 2 to 3 s each on 4 vCPUs, summing to 27 s.", "Its runs, timed or not, include those on the perfect crystal, and any on an element, but not those behind its hull of competing phases."]}}